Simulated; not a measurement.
{"formula": "TlSbTe2", "space_group": "R-3m", "property": "Bader charges", "method": {"name": "r²SCAN+rVV10, with Bader's analysis of the density", "program": "our DFT code", "known_error": "In our tests on over 100 crystals, our DFT code's and VASP's mean charges of an element differed by 0.01 e in the median, and by about 0.3 e at most, in perchlorates, where our DFT code's match a calculation with all the electrons."}, "notes": ["A Bader charge is not an oxidation state: in a salt it's usually smaller, and in an alloy it also counts how the atoms share the space.", "Our own script averages the atoms' charges, and gives any maximum of the density on a bond between two like atoms of a non-metal or metalloid to those atoms.", "The values leave out spin–orbit coupling.", "The remaining notes are on the crystal's structure and ground state.", "The ground state's two gaps alone don't show whether spin–orbit coupling has inverted the bands.", "Without spin–orbit coupling, a narrow gap in r²SCAN+rVV10 of a compound of Sb, Te, Hg or Tl can be too wide as well as too narrow.", "With spin–orbit coupling a gap in r²SCAN+rVV10 is usually too narrow, unless the bands are inverted, so it needn't be nearer the real one than the gap without."], "caution": "The crystal's structure or ground state is in some doubt; see the notes after the results.", "structure": {"cell": {"a": 4.438, "c": 23.419}, "sites": [["Tl", "3a", 0, 0, 0], ["Sb", "3b", 0, 0, 0.5], ["Te", "6c", 0, 0, 0.2402]], "relaxed_in": "r²SCAN+rVV10", "starting_structure": "a measured one from the Crystallography Open Database"}, "values": {"mean_charges_e": {"Tl": 0.42, "Sb": 0.66, "Te": -0.54}, "mean_basin_volumes_Å3": {"Tl": 31.2, "Sb": 25.7, "Te": 38.1}}, "ground_state": {"method": "r²SCAN+rVV10", "program": "our DFT code", "energy_above_hull_meV_per_atom": 0, "magnetic_order": "none"}, "notes_on_the_results": {"notes": ["The remaining notes are on the crystal's structure and ground state.", "Learned potentials relaxed some other structures of this formula and put them higher, and DFT didn't calculate them, so one may still be lower."]}, "run_times": {"this_property": ["Our DFT code, r²SCAN+rVV10 single point with Bader charges (4 atoms, 338 k-points): 8 s on 4 vCPUs (AMD EPYC)."]}}